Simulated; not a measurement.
{"formula": "CaMoB3", "space_group": "P2_1/m", "property": "plasma frequency and Fermi velocity", "method": {"name": "r²SCAN", "program": "The DFT code and BoltzTraP2 26.3.1", "known_error": "In our tests on 28 metals, its plasma frequencies missed the measured ones by 13% in the median and were mostly too high, most of all in the magnets Fe and FeSn, at 1.7 and 2.6 times the measured."}, "notes": ["BoltzTraP2 interpolated the bands from 1280 irreducible k-points. The sums over the Fermi surface are at 300 K, without spin–orbit coupling. The plasma frequency is Drude's, unscreened. All electrons are taken to have one mean free path λ, which isn't calculated. Correlations that make electrons heavier are left out."], "values": {"plasma_frequency_eV": 3.1, "rms_fermi_velocity_1e5_m_per_s": 4.24, "resistivity_times_mean_free_path_1e-16_ohm_m2": 22.9, "lowest_plasma_frequency_eV": 2.46, "highest_plasma_frequency_eV": 3.69, "resistivity_times_mean_free_path_along_best_axis_1e-16_ohm_m2": 16.1, "resistivity_times_mean_free_path_along_worst_axis_1e-16_ohm_m2": 35.6}, "structure": {"cell": {"a": 5.482, "b": 3.1, "c": 6.95, "beta": 102.84}, "sites": [["Ca", "2e", 0.1693, 0.25, 0.207], ["Mo", "2e", 0.315, 0.25, 0.7157], ["B", "2e", 0.566, 0.25, 0.033], ["B", "2e", 0.5885, 0.25, 0.5077], ["B", "2e", 0.9165, 0.25, 0.5085]], "relaxed_in": "r²SCAN", "starting_structure": "a calculated one, made by putting other elements into a structure from the Materials Project or the Crystallography Open Database and relaxing it with the learned potential PET-OMat"}, "ground_state": {"method": "r²SCAN", "program": "dft", "energy_above_hull_meV_per_atom": 4, "magnetic_order": "none"}, "notes_on_the_results": {"notes": ["The plasma frequency is 3.69 eV along b, 3.02 at 2° from a and 2.46 at 2° from the normal to the ab plane, with a root mean square of 3.10. On their own k-mesh, these sums have 0.24 states per eV and atom at the Fermi level.", "The resistivity times λ is 16.1 × 10⁻¹⁶ Ω m² along b, 24.7 at 2° from a and 35.6 at 2° from the normal to the ab plane, with a harmonic mean of 22.9."]}, "run_times": {"this_property": ["r²SCAN single point with band energies, 5 runs (10 atoms, 360 k-points): from 11 s (bands at 480 k-points) to 24 s (bands at 1,280 k-points) on 16 vCPUs (AMD EPYC), summing to 76 s.", "BoltzTraP2, band interpolation and Boltzmann transport, 3 runs (10 atoms, 4 bands): from 4 s (171 irreducible k-points) to 12 s (1,280 irreducible k-points) on 4 vCPUs (AMD EPYC), summing to 20 s.", "Together these used 22 vCPU-minutes."]}}